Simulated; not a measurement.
{"formula": "HfPdSn", "space_group": "F-43m", "property": "relaxed structure and ground state", "method": {"name": "r²SCAN+D4", "program": "dft", "in_general": "The crystal is relaxed with density functional theory in a plane-wave PAW code, using r²SCAN+D4, with spin. That is r²SCAN, a meta-GGA functional, with the D4 correction for dispersion forces. DFT starts from a learned potential's guess (PET-MAD or PET-OMat) where that lies near the starting structure, and from the starting structure too where the guess goes far. A few collinear magnetic orders are tried wherever a moment survives, and the relaxation keeps the starting symmetry unless such an order lowers it. All this is at 0 K, for perfectly ordered crystals, without zero-point energy, spin–orbit coupling or a Hubbard U. D4 adds an attraction between pairs of atoms, whose strength goes by their elements, their numbers of neighbours and their estimated charges, and a term for triples. For many elements the pairs' strength can change abruptly with the number of neighbours, which put steps of up to 40 meV per atom in the energies of their measured crystals as we scaled the cells. Such steps turned up with Be, Na, Mg, K, Ca, Cr, Mn, Fe, Co, Ni, Rb, Sr, Tc, Ru, Pd, In, Sn, Cs, Ba, Eu, Re, Os, Tl and Pb, though seldom with some of them. Smaller ones, of up to about 7 meV per atom, also turned up with some of the other elements, most often Mo and W."}, "notes": ["The dispersion term of r²SCAN+D4 can change abruptly with an atom's number of neighbours. As we scaled measured crystals' cells, this put steps of up to 23 meV per atom in the energies of some with Pd, and of up to 7 meV per atom in the energies of some with Sn. We didn't check this crystal or its elements' references for such a step. One could make its cell and energy wrong."], "structure": {"cell": {"a": 6.311}, "sites": [["Hf", "4a", 0, 0, 0], ["Pd", "4c", 0.25, 0.25, 0.25], ["Sn", "4b", 0.5, 0.5, 0.5]], "relaxed_in": "r²SCAN+D4", "starting_structure": "a measured one from the Crystallography Open Database", "before_relaxation": {"space_group": "F-43m", "cell": {"a": 6.299}, "sites": [["Hf", "4a", 0, 0, 0], ["Pd", "4c", 0.25, 0.25, 0.25], ["Sn", "4b", 0.5, 0.5, 0.5]]}}, "values": {"volume_Å3_per_atom": 20.94, "density_g_per_cm3": 10.67, "formation_energy_eV_per_atom": -0.779, "band_gap_eV": 0.48, "least_direct_gap_eV": 1.56, "magnetic_order": "none"}, "measured": ["Measured at an unlisted temperature: a = 6.299 Å (Marazza et al., Journal of the Less-Common Metals 39, 341, 1975; COD 1527754). The relaxed volume is 0.6% larger."], "notes_on_the_results": {"notes": ["Relaxed HfPdSn: space group F-43m, 3 atoms in the primitive cell, 20.94 Å³ per atom, 10.67 g/cm³", "Neighbours: Hf has 4 Pd at 2.73 Å and 6 Sn at 3.16 Å. Pd has 4 Sn at 2.73 Å and 4 Hf at 2.73 Å. Sn has 4 Pd at 2.73 Å and 6 Hf at 3.16 Å.", "Formation energy: −0.779 eV per atom, from hcp Hf (space group P6_3/mmc), fcc Pd (space group Fm-3m, ferromagnetic in r²SCAN+D4, unlike the real metal; the moments lower it by about 10 meV per atom) and grey Sn (space group Fd-3m).", "Magnetism: no moments survive from a start with parallel spins.", "Band gap (r²SCAN+D4): 0.48 eV, indirect, from Γ to X. The least direct gap is 1.56 eV, at X."]}, "run_times": {"this_calculation": ["r²SCAN+D4 single point, 3 runs (3 atoms): from 3 s (5×5×5 k-mesh, spin-polarised) to 3 s (9×9×9 k-mesh) on 4 vCPUs (AMD EPYC), summing to 9 s.", "r²SCAN+D4 relaxation (3 atoms, 7×7×7 k-mesh, 4 steps): 4 s on 4 vCPUs (AMD EPYC).", "r²SCAN+D4 single point with band energies, 2 runs (3 atoms, 7×7×7 k-mesh): 2 s (bands at 5 k-points) and 3 s (bands at 73 k-points) on 4 vCPUs (AMD EPYC).", "Together these used 72 vCPU-seconds."]}}